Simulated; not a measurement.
{"formula": "Nb3SiTe6", "space_group": "Pnma", "property": "band gap", "method": {"name": "HSE06, without phonons or spin–orbit coupling", "program": "dft", "known_error": "In our tests HSE06 left no gap in two magnets that are measured to have one of about 1 eV or more."}, "notes": ["The calculation keeps the crystal's symmetry, so it could miss a gap that needs orbitals or charges to order, or atoms to pair.", "Spin–orbit coupling, which is left out, can open a gap in a partly filled 4d or 5d shell.", "An atomic sphere holds only a third to three quarters of a 4d or 5d ion's spin."], "caution": "Some of these results are doubtful; see the notes after them.", "structure": {"cell": {"a": 6.382, "b": 14.154, "c": 11.582}, "sites": [["Nb", "4c", 0.0294, 0.25, 0.1883], ["Nb", "4c", 0.3047, 0.25, 0.5319], ["Nb", "4c", 0.333, 0.25, 0.8361], ["Si", "4c", 0.4244, 0.25, 0.0748], ["Te", "8d", 0.1462, 0.1219, 0.9989], ["Te", "8d", 0.1529, 0.1165, 0.6824], ["Te", "8d", 0.201, 0.1184, 0.3449]], "relaxed_in": "r²SCAN+rVV10", "starting_structure": "a measured one from the Crystallography Open Database"}, "values": {"band_gap_eV": 0.0, "sizes_of_the_largest_moments_within_atomic_spheres_μB": {"Nb": 0.39}}, "ground_state": {"method": "r²SCAN+rVV10", "program": "dft", "energy_above_hull_meV_per_atom": 0, "band_gap_eV": 0.0, "band_gap_with_spin_orbit_eV": 0.0, "magnetic_order": "ferromagnetic", "kind_of_order_is_decided_in_this_method": false}, "notes_on_the_results": {"notes": ["Neither spin has a gap at the Fermi level in HSE06.", "HSE06's run for the gap ends with other moments than the ground state's: the net moment per formula unit goes from 0.39 to 0.88 μB.", "The remaining notes are on the crystal's structure and ground state.", "The magnetic order is undecided, since the lowest states are too close to rank with confidence. DFT often gives a metal weak moments that the real one lacks, so this one's may not be real."]}, "run_times": {"this_property": ["HSE06 single point with band energies, 2 runs (40 atoms, 4 k-points, bands at 10 k-points, spin-polarised): 2.6 to 3.0 min each on 32 vCPUs (AMD EPYC).", "PBEsol+U single point, 5 runs (40 atoms, 4 k-points, spin-polarised): 27 to 49 s each on 4 vCPUs (AMD EPYC), summing to 3.2 min.", "PBEsol+U search for the lowest filling of the orbitals (40 atoms, 4 k-points, spin-polarised, light settings): 9.7 min on 4 vCPUs (AMD EPYC).", "Together these used 3.9 vCPU-hours."]}}